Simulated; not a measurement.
{"formula": "AuSnIrS3", "space_group": "Cmcm", "property": "relaxed structure and formation energy", "method": {"name": "r²SCAN", "program": "dft", "known_error": "On compounds other than oxides and halides in our tests, it missed measured formation enthalpies by 0.06 eV per atom and volumes by 1.6% on average. Its competing phases and elements may have used any of our builds. Put on one zero, their energies agreed within 0.13 meV per atom in nine of ten, but about one magnetic run in fifty ended in another state."}, "notes": ["A learned potential took the relaxation's first steps, and DFT finished it. No distortion of lower symmetry was looked for, except any that an order of spins or orbitals brings, so the crystal may be unstable against one.", "The values with spin–orbit coupling rest on a further run, with no atom moved. All the others leave it out.", "The hull is built from a list of measured and predicted phases of these elements, in the same method. Most of those were relaxed by a learned potential and then loosely by DFT, which in a few left the potential's cell as it was.", "In our tests the cohesive energies of 22 transition metals missed by 0.4 eV per atom on average, and a compound carries its elements' errors in proportion.", "The states at the Fermi level are averaged over about 0.1 eV.", "A label such as S1 counts that element's sites, in the structure's order.", "Our list of phases has no other structure of this formula, so none was compared."], "structure": {"cell": {"a": 3.599, "b": 15.269, "c": 8.995}, "sites": [["Au", "4c", 0, 0.302, 0.25], ["Sn", "4c", 0, 0.6681, 0.25], ["Ir", "4a", 0, 0, 0], ["S", "4c", 0, 0.045, 0.25], ["S", "8f", 0, 0.3985, 0.0276]], "relaxed_in": "r²SCAN", "before_relaxation": {"source": "a calculated one from the Open Quantum Materials Database", "space_group": "Cmcm", "cell": {"a": 3.644, "b": 15.222, "c": 9.099}, "sites": [["Au", "4c", 0, 0.3064, 0.25], ["Sn", "4c", 0, 0.6698, 0.25], ["Ir", "4a", 0, 0, 0], ["S", "4c", 0, 0.0448, 0.25], ["S", "8f", 0, 0.3984, 0.025]]}}, "values": {"formation_energy_eV_per_atom": -0.371, "energy_above_hull_meV_per_atom": 84, "cohesive_energy_eV_per_atom": 4.15, "band_gap_eV": 0.0, "states_at_fermi_level_per_eV_per_atom": 0.3, "unenhanced_sommerfeld_coefficient_mJ_per_K2_per_mol_of_atoms": 0.7, "density_g_per_cm3": 8.12, "volume_Å3_per_atom": 20.6, "magnetic_order": "none", "formation_energy_with_spin_orbit_eV_per_atom": -0.368, "band_gap_with_spin_orbit_eV": 0.0, "states_at_fermi_level_with_spin_orbit_per_eV_per_atom": 0.3, "dimensions_of_bonding": 3, "is_polar": false, "nearest_neighbours_Å": {"Ir–S": 2.35, "Au–S": 2.48, "Sn–S": 2.6}, "neighbours": {"Au": "2 S at 2.48 Å and 2 Sn at 2.72 Å", "Sn": "4 S (2 at 2.60 and 2 at 2.70 Å) and 2 Au at 2.72 Å [SnS₄, all to one side, with angles of 74, 88 and 136°]", "Ir": "6 S (2 at 2.35 and 4 at 2.39 Å) [IrS₆ octahedron, angles 82 to 98°]", "S1": "2 Ir at 2.35 Å (146° apart) and 2 Sn at 2.60 Å", "S2": "2 Ir at 2.39 Å, 1 Au at 2.48 Å and 1 Sn at 2.70 Å"}, "shortest_distances_of_other_pairs_Å": {"Au–Au": 3.6, "Sn–Sn": 3.6, "Ir–Ir": 3.6, "Sn–Ir": 3.86}, "lowest_mixture_of_other_formulas": [{"formula": "AuIrS2", "space_group": "R-3m", "share_of_atoms": 0.545, "formation_energy_eV_per_atom": -0.438, "structure_is_from": "OQMD"}, {"formula": "Sn2S3", "space_group": "Pnma", "share_of_atoms": 0.303, "formation_energy_eV_per_atom": -0.491, "structure_is_from": "the Materials Project"}, {"formula": "Sn3Ir2S3", "space_group": "R-3", "share_of_atoms": 0.121, "formation_energy_eV_per_atom": -0.557, "structure_is_from": "Alexandria"}, {"formula": "Au", "share_of_atoms": 0.03}], "energy_above_that_mixture_meV_per_atom": 84}, "notes_on_the_results": {"notes": ["Through its 4 S, Sn shares edges with 4 Ir, and corners with 2 Sn (Sn–S–Sn 88°). Through its 6 S, Ir shares edges with 4 Sn and 2 Ir, and corners with 2 Ir (Ir–S–Ir 146°). That count leaves out Au.", "The formation energy is relative to fcc Au, grey Sn, fcc Ir and orthorhombic S₈.", "No lower state came from starting with parallel spins.", "It has no gap, as the valence and conduction bands overlap, by at least 0.44 eV.", "With spin–orbit coupling it has no gap, as the valence and conduction bands overlap by at least 0.34 eV. Without it there is none, as they overlap by at least 0.44 eV. The two overlaps come from different k-points, so a change in them needn't all be the coupling's."]}, "run_times": {"relaxation_and_ground_state": ["The learned potential PET-MAD, first guess at the structure, which DFT may not use (12 atoms): 21 s on 4 vCPUs (AMD EPYC).", "r²SCAN single point, 2 runs (12 atoms): 13 s (144 k-points, light settings) and 18 s (40 k-points, spin-polarised) on 4 vCPUs (AMD EPYC).", "r²SCAN single point (12 atoms, 432 k-points): 9 s on 16 vCPUs (AMD EPYC).", "r²SCAN relaxation (12 atoms, 192 k-points, 7 steps): 16 s on 16 vCPUs (AMD EPYC).", "r²SCAN single point, 2 runs (12 atoms, 144 k-points, spin-polarised, light settings): 17 to 18 s each on 4 vCPUs (AMD EPYC).", "r²SCAN single point with band energies, 4 runs (12 atoms, 270 k-points): from 11 s (bands at 34 k-points) to 27 s (bands at 576 k-points) on 16 vCPUs (AMD EPYC), summing to 67 s.", "r²SCAN single point with density of states (12 atoms, 80 k-points, 640-point k-mesh for the density of states): 12 s on 16 vCPUs (AMD EPYC).", "r²SCAN+SOC single point with density of states (12 atoms, 80 k-points, 640-point k-mesh for the density of states): 33 s on 16 vCPUs (AMD EPYC).", "r²SCAN+SOC single point with band energies (12 atoms, 80 k-points, bands at 14 k-points): 13 s on 16 vCPUs (AMD EPYC).", "Together these used 46 vCPU-minutes."]}}